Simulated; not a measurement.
{"formula": "Zn3O(SO4)2", "space_group": "Cmcm", "property": "Seebeck coefficient against doping and temperature", "of": {"carriers": "holes"}, "method": {"name": "Boltzmann equation at a constant relaxation time, on r²SCAN's bands with spin–orbit coupling", "program": "The DFT code and BoltzTraP2 26.3.1", "known_error": "In our only tests with gaps over 1 eV in r²SCAN, on three oxides and TiCoSb, whose gaps reach 2.2 eV, it fell short of all 14 measured coefficients, typically by a third."}, "notes": ["BoltzTraP2 interpolated the bands from 88 k-points that symmetry leaves distinct, and misses further points near the edges by about 1 meV.", "Each mass is that of one parabolic band with as many holes and the same conductivity or Seebeck coefficient.", "The values without an axis are for grains of all orientations side by side.", "While one sign of carrier conducts, the coefficient depends on how the relaxation time changes with energy, and not on its length. The second set of values has scattering in proportion to the density of states, which in doped crystals missed measurements by more, nearly always falling short, and sometimes had the wrong sign.", "The highest power factor is sought among the dopings of 10¹⁷ to 10²¹ per cm³ that give the coefficient the carriers' own sign, and leave the Fermi level within 0.5 eV of the gap.", "Doping only moves the Fermi level in the static crystal's bands, which is crude at 10²¹ per cm³. Phonon drag and polarons are left out, and whether the crystal can be so doped or so heated isn't calculated.", "The remaining notes are on the crystal's structure and ground state.", "The gap in r²SCAN is typically 20 to 30% too narrow, by our tests."], "structure": {"cell": {"a": 14.119, "b": 7.375, "c": 6.653}, "sites": [["Zn", "4a", 0, 0, 0], ["Zn", "8g", 0.121, 0.2591, 0.25], ["S", "8g", 0.1463, 0.6956, 0.25], ["O", "4c", 0, 0.1257, 0.25], ["O", "8g", 0.0996, 0.5176, 0.25], ["O", "8g", 0.2492, 0.6677, 0.25], ["O", "16h", 0.1158, 0.2001, 0.5702]], "relaxed_in": "r²SCAN", "starting_structure": "a calculated one from the Materials Cloud three-dimensional crystals database, as copied in the data set Massive Atomic Diversity"}, "values": {"net_doping_per_cm3": [1e+18, 1e+19, 1e+20, 1e+21], "seebeck_coefficient_microvolt_per_K": {"300 K": [611, 413, 223, 68], "600 K": [694, 495, 299, 112], "900 K": [739, 541, 343, 152]}, "seebeck_coefficient_with_scattering_by_density_of_states_microvolt_per_K": {"300 K": [546, 348, 162, 33], "600 K": [637, 439, 244, 68], "900 K": [688, 490, 292, 104]}, "seebeck_coefficient_by_axis_microvolt_per_K": {"a": {"300 K": [606, 408, 218, 64], "600 K": [689, 491, 295, 110], "900 K": [738, 539, 342, 153]}, "b": {"300 K": [597, 400, 208, 50], "600 K": [675, 477, 280, 96], "900 K": [721, 522, 325, 134]}, "c": {"300 K": [618, 421, 231, 74], "600 K": [700, 502, 305, 116], "900 K": [744, 545, 348, 155]}}, "conductivity_over_relaxation_time_1e18_per_ohm_m_s": {"300 K": [0.011, 0.11, 1.1, 8.2], "600 K": [0.0084, 0.083, 0.81, 6.4], "900 K": [0.0062, 0.062, 0.61, 5.0]}, "conductivity_over_relaxation_time_by_axis_1e18_per_ohm_m_s": {"a": {"300 K": [0.012, 0.12, 1.1, 8.1], "600 K": [0.0086, 0.086, 0.83, 6.4], "900 K": [0.0063, 0.063, 0.62, 5.1]}, "b": {"300 K": [0.0047, 0.046, 0.44, 2.6], "600 K": [0.003, 0.03, 0.29, 2.0], "900 K": [0.0021, 0.021, 0.2, 1.5]}, "c": {"300 K": [0.017, 0.17, 1.7, 14], "600 K": [0.013, 0.13, 1.3, 11], "900 K": [0.01, 0.1, 1.0, 8.5]}}, "fermi_level_below_the_valence_band_top_eV": {"300 K": [-0.12, -0.06, 0.01, 0.12], "600 K": [-0.3, -0.18, -0.06, 0.09], "900 K": [-0.51, -0.33, -0.15, 0.05]}, "conductivity_mass_in_electron_masses": {"300 K": [2.5, 2.5, 2.6, 3.5], "600 K": [3.4, 3.4, 3.5, 4.4], "900 K": [4.5, 4.5, 4.6, 5.6]}, "seebeck_mass_in_electron_masses": {"300 K": [2.5, 2.5, 2.5, 2.3], "600 K": [2.4, 2.4, 2.3, 2.1], "900 K": [2.2, 2.2, 2.2, 2.1]}, "highest_power_factor_over_relaxation_time_1e10_W_per_m_K2_s": {"300 K": 6.2, "600 K": 10, "900 K": 12}, "doping_at_that_power_factor_per_cm3": {"300 K": 3e+20, "600 K": 4e+20, "900 K": 7e+20}, "seebeck_coefficient_at_that_power_factor_microvolt_per_K": {"300 K": 150, "600 K": 182, "900 K": 186}, "gap_of_these_bands_eV": 4.17}, "ground_state": {"method": "r²SCAN", "program": "dft", "energy_above_hull_meV_per_atom": 7, "magnetic_order": "none"}, "notes_on_the_results": {"notes": ["The bands have a gap of 4.17 eV, against a gap of 4.18 eV without spin–orbit coupling.", "Within 0.3 eV of their top, the valence bands have maxima at Γ (one valley) and at the zone-boundary point k = (0, 0, 0.5) (one valley, 0.25 eV lower). Here k is in the reciprocal axes of the conventional cell. Valleys with a barrier of under 15 meV between them count as one."]}, "run_times": {"this_property": ["r²SCAN+SOC single point with band energies, 3 runs (28 atoms, 36 k-points): from 18 s (bands at 27 k-points) to 50 s (bands at 30 k-points) on 16 vCPUs, summing to 1.9 min.", "BoltzTraP2, band interpolation and Boltzmann transport (28 atoms, 13 bands, 88 irreducible k-points): 6 s on 4 vCPUs (AMD EPYC).", "BoltzTraP2, band interpolation and search for valleys (28 atoms, 13 bands, 88 irreducible k-points): 3 s on 4 vCPUs (AMD EPYC).", "Together these used 32 vCPU-minutes."]}}